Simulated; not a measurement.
{"formula": "Ga4Sb3As", "space_group": "P-43m", "property": "point defect", "of": {"defect": "interstitial Sb"}, "method": {"name": "HSE06 supercell at one k-point, with the atoms held where r²SCAN+rVV10 left them after a search in PBEsol, and corrected for its size", "program": "VASP 6.6.1, with our DFT code for the band gap and the permittivities, and pydefect 0.10.1 for the correction", "known_error": "This sort of defect wasn't checked systematically, but donors' levels deeper than 0.1 eV were 0.3 eV from measured ones on average, and anion vacancies' 0.5 eV."}, "notes": ["Charges from +3 to −3 were calculated, in a supercell of 48 atoms whose images lie 10.4 Å apart. There, at one mean-value k-point, away from Γ, VASP relaxed 32 defect structures with PBEsol, and then, with r²SCAN+rVV10, the best at each charge that the defect held. A relaxation stops, often at its first step in the second functional, once it is predicted to gain under 4 meV more in the first or 8 meV in the second, and that gain is counted. One that runs out of steps may have up to 50 meV left. The size correction (after Kumagai and Oba) uses a static permittivity of 14.5, from our DFT code's perturbation theory with r²SCAN. That functional gives this crystal a direct gap of only 0.37 eV, so the permittivity is a rough one, from a coarse k-mesh that avoids the points of high symmetry.", "Each charge's spin was chosen in PBEsol, at a k-point that splits degenerate levels, so a higher one may be the true one. Only its likeliest places were calculated, so a lower one may have been missed. Only the nearest neighbours are listed, so longer bonds may be left out.", "The remaining notes are on the crystal's structure and ground state.", "With spin–orbit coupling a gap in r²SCAN+rVV10 is usually too narrow, so it needn't be nearer the real one than the gap without."], "caution": "Some of these results are doubtful; see the notes after them.", "structure": {"cell": {"a": 5.993}, "sites": [["Ga", "4e", 0.241, 0.241, 0.241], ["Sb", "3c", 0, 0.5, 0.5], ["As", "1a", 0, 0, 0]], "relaxed_in": "r²SCAN+rVV10", "starting_structure": "an ordered model of a disordered alloy, made by putting other elements into a structure from the Materials Project or the Crystallography Open Database and relaxing it with the learned potential PET-OMat"}, "values": {"host_band_gap_eV": 0.47, "stable_charges": [3, 0], "further_charges_may_be_stable": true, "transition_levels": [{"charges": "+3/0", "above_valence_band_eV": 0.14, "below_conduction_band_eV": 0.32}]}, "ground_state": {"method": "r²SCAN+rVV10", "program": "our DFT code", "energy_above_hull_meV_per_atom": 24, "magnetic_order": "none"}, "notes_on_the_results": {"notes": ["VASP then ran HSE06 on five of the defect's structures and on the perfect cell, with the atoms held. Those are the states that were stable in r²SCAN or might become so, and the hybrid hasn't tested any other charge. The valence-band top is the perfect cell's highest level, moved by r²SCAN's step from its k-point to the true top, and the gap of 0.5 eV is HSE06's by our DFT code. Spin–orbit coupling is left out, and may narrow that gap by up to a few tenths of an eV.", "As the Fermi level rises through the gap, the defect's charge goes from +3 to 0. (+3/0) lies 0.14 eV above the valence-band top and 0.32 eV below the conduction-band bottom. It takes more than one electron at once (negative U), and there the charge +2 lies 0.24 eV higher by a hydrogen-like estimate and +1 lies 0.03 eV higher. No negative state was found to be stable in the gap (though the crossing (0/−1) lies only 0.07 eV inside the conduction band).", "Counting from the valence-band top, the study from r²SCAN+rVV10's energies, in the same gap, has (+3/0) at 0.02 eV; (0/−1) at 0.44 eV.", "At a charge of 0, with one unpaired electron and 46% of the atoms' spin on one Sb, it has 1 As at 2.52 Å and 2 Ga at 2.59 to 2.65 Å, and one As atom has moved 1.5 Å away from it. At a charge of +3, it has 4 Ga at 2.94 to 2.97 Å and 6 Sb at 3.02 to 3.06 Å.", "That near the valence-band top, and at so high a charge, (+3/0) may not lie in the gap at all, given the error of the correction for the cell's size.", "The remaining notes are on the crystal's structure and ground state.", "In r²SCAN+rVV10, a gap as narrow as this crystal's is often half the real one, or less."]}, "run_times": {"this_property": ["Our DFT code, r²SCAN single point, 2 runs (8 atoms): 6 s (54 k-points) and 9 s (256 k-points) on 4 vCPUs (AMD EPYC).", "Our DFT code, r²SCAN single point with band energies, 4 runs (8 atoms): from 7 s (108 k-points, bands at 3 k-points) to 15 s (108 k-points, bands at 51 k-points) on 4 vCPUs (AMD EPYC), summing to 39 s.", "Our DFT code, HSE06 single point with band energies, 2 runs (8 atoms, 5×5×5 k-mesh): 58 s (bands at 3 k-points) and 59 s (bands at 1 k-point) on 16 vCPUs (AMD EPYC).", "Our DFT code, r²SCAN DFPT permittivity and Born charges with their ground state (8 atoms, 54 k-points): 1.9 min on 4 vCPUs (AMD EPYC).", "Our DFT code, r²SCAN DFPT Γ-point phonons with their ground state (8 atoms, 54 k-points): 10 min on 4 vCPUs (AMD EPYC).", "pydefect, finite-size charge corrections, 38 runs: 2 to 3 s each on 4 vCPUs, summing to 79 s.", "Its runs, timed or not, include those on the perfect crystal, and the semilocal search for the defect's structures."]}}